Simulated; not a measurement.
{"film": "amorphous In₂O₃", "defect": "one H in an oxygen vacancy", "method": "Plane-wave PAW DFT in VASP 6.6.1, with the potentials In_d, Ga_d_GW, Zn, O and H, at 450 eV, in a periodic amorphous cell of about 72 metal atoms, made self-consistent at the one k-point (¼, ¼, ¼). Each run begins with a rough one in PBEsol, which in a charged cell gives a BRMIX warning, as it starts from neutral atoms. Every run is a single point at a structure that r²SCAN relaxed in our DFT code, in a cell that a learned potential had quenched. A defect's structure is a minimum from a search about one site. It needn't be the lowest there, nor its charge the stable one. The cell has one defect for about 100 O, and a uniform background cancels any charge. Its O are matched to the perfect film's by the least movement, which also names any vacant site, and a distance from the defect is from the nearest of that site and its H. r²SCAN and LAK are meta-GGAs, and HSE06 is a screened hybrid. A shift is a core electron's binding energy, as XPS sees it, less its element's mean in the perfect cell. An initial-state shift has no hole, and is that of the depth of r²SCAN's 1s level, for the metals too. A shift with the hole comes from the cost in total energy of taking an electron from one atom's O 1s, In 3d, Ga 2p or Zn 2p shell and out of the cell, while the valence electrons relax, without spin, and the atoms and the other core electrons are held. That cost less the 1s level's depth is set against its mean over eight O, or two atoms of that metal, drawn at random from the perfect cell, and the difference is added to the initial-state shift. A defect's cell is aligned with the perfect one on the levels of the half of the atoms that lie furthest from the defect. The atoms described are any hydroxyl's O, the nearest metal to any H on metal and, where electrons are trapped, the nearby metal or pair of metals whose spheres gain most s electrons in r²SCAN. Beside an H, those must also match the metals that hold the electrons in our DFT code. If that leaves no O or no metal, the most changed one is added, which is that within 4 Å whose 1s level the defect moves most, up or down. In, Ga and Zn count as bonded to O within 2.65, 2.35 and 2.5 Å, and to H within 2.45, 2.2 and 2.25, and H to O within 1.3.", "film's_making": "The film is modelled by 7 cubic, periodic and stoichiometric cells of 180 atoms, with no surface and no hydrogen of their own. A learned potential cooled each from a melt, at 30 K/ps from 1,900 to 700 K, at no pressure. Most compositions were cooled more slowly, but those like this one then tend to crystallise. 5 more of this film's cells were dropped for beginning to crystallise. r²SCAN relaxed the cells to zero pressure, though a cube keeps a shear stress of about 1 GPa, and aged them: it put a vacancy (neutral, and +2) or a proton at each O, or a hydride beside each metal atom, relaxed, undid that and relaxed again, and kept any form that was over 0.04 eV lower with no O–O or metal–metal bond. A wider search can still find lower ones. A sputtered or ALD film isn't made so, and its structure may differ.", "known_errors": "An initial-state shift can have the wrong sign beside a defect: in our first 450 or so defects, r²SCAN's hole added 0.4 to 1.0 eV at a hydroxyl, and took 0.3 to 1.0 eV from a metal with trapped electrons, 0.2 ± 0.1 from a hydride's metal and 0.1 ± 0.2 from an O beside a vacancy. Beside a charged defect that was alone, with no free carriers, the shifts would be roughly 0.2 eV higher for each positive charge and lower for each negative one, which can be 100% of them, and that isn't added. The few drawn atoms leave the zero of the shifts with a hole unsure by about 0.04 eV, or 8% of a shift of 0.5 eV. In five defects' cells, a cutoff of 600 eV or four k-points moved r²SCAN's shifts by at most 0.01 eV, or 2% of their mean size. Between gases, such shifts were within about 5% of those of PySCF with all electrons, though each metal had only two or three gases. No larger cell was tried, and no second code has repeated a film.", "lab_check": "Against hydroxyls' measured O 1s shifts in eight crystalline hydroxides and oxyhydroxides, r²SCAN's were 14% (0.16 eV) off on average, mostly too small, which passes our bar of 25%. LAK's and HSE06's were 12% off. In amorphous InGaZnO₄, ZnGa₂O₄ and ZnAl₂O₄, seven separations of O 1s from a metal's line, less the same in that metal's own oxide, were 92% (0.23 eV) off in r²SCAN, which misses that bar, though the sources themselves scatter by 0.1 to 0.3 eV. The shifts of metal–metal bonds in GaSe and InSe had the right sign and were 33% too small, but are too few for a test. No shift at a vacancy or a hydride was checked.", "series": "XPS shifts: single H atoms in oxygen vacancies in amorphous In₂O₃", "cell": {"name": "cell 7, site 78", "atoms_with_no_defect": "In72 O108", "side_Å": 13.59, "film's_density_g/cm³": 6.77}, "charge": "+1", "hydrogen_is": "H on metal", "metals_about_the_vacant_site_in_the_perfect_film": "In4", "atoms_within_4_Å_of_the_defect_or_described_below,_by_their_numbers_in_this_cell,_xyz_in_Å": "the vacant site: -0.33 0.00 -0.04; H 179: 0.00 0.00 0.00; In 68: 1.10 0.64 1.60; In 3: 1.06 0.91 -1.54; In 44: -1.17 -1.81 -1.15; In 21: -2.31 -0.29 1.55; O 96: -0.12 -0.56 -2.59; O 126: -0.86 -2.46 0.88; O 159: 2.15 1.62 0.00; O 153: -0.62 0.03 2.72; O 119: -3.04 -0.95 -0.27; O 72: 0.09 2.75 1.59; O 108: 2.71 -0.83 1.67; O 140: -3.05 1.68 0.90; O 160: 0.18 2.41 -2.65; O 133: -2.72 1.32 -2.40; O 106: 2.50 0.15 -2.85; O 74: 0.21 -3.56 -1.33; In 19: -1.12 0.97 -3.69; In 67: -3.99 0.93 -0.87", "atoms": [{"line": "O 1s of atom 119", "is": "the most changed O within 4 Å", "neighbours_(and_how_many_O_each_metal_has)": "In at 2.07 Å (5 O), In at 2.19 Å (5 O), In at 2.24 Å (5 O), In at 2.46 Å (6 O)", "from_the_defect_Å": 2.88, "in_the_perfect_film": "In at 2.09 Å (6 O), In at 2.18 Å (5 O), In at 2.29 Å (6 O), In at 2.37 Å (6 O)", "moved_from_there_Å": 0.14, "initial-state_shift_in_r²SCAN_eV": 0.47, "of_which_the_change_from_the_perfect_film_eV": 0.36, "shift_with_the_hole_eV": {"r²SCAN": 0.32, "LAK": 0.33, "HSE06": 0.33}}, {"line": "In 3d of atom 68", "is": "the nearest metal to an H on metal", "neighbours": "O at 2.14, 2.14, 2.16, 2.18 and 2.34 Å; H at 2.04 Å; nearest metal In at 3.14 Å", "from_the_defect_Å": 2.04, "in_the_perfect_film": "O at 2.14, 2.17, 2.18, 2.18, 2.20 and 2.38 Å; nearest metal In at 3.11 Å", "moved_from_there_Å": 0.09, "initial-state_shift_in_r²SCAN_eV": 0.28, "of_which_the_change_from_the_perfect_film_eV": 0.3, "shift_with_the_hole_eV": {"r²SCAN": 0.11, "LAK": 0.13, "HSE06": 0.08}}], "other_atoms_within_4_Å": {"columns": "the atom (and its neighbours), its distance from the defect in Å, its initial-state shift in r²SCAN, and the change in that from the perfect film, in eV", "rows": ["In 3 (4 O and 1 H, was 5 O) 2.08 0.12 0.40", "In 44 (5 O and 1 H, was 6 O) 2.28 0.47 0.34", "In 21 (5 O, was 6 O) 2.55 0.49 0.29", "O 96 (In4) 2.62 0.52 0.36", "O 126 (In3) 2.69 0.00 0.35", "O 159 (In3) 2.70 -0.06 0.22", "O 153 (In4) 2.78 0.73 0.30", "O 72 (In4) 3.18 0.04 0.18", "O 108 (In4) 3.29 0.09 0.02", "O 140 (In4) 3.32 0.45 0.20", "O 160 (In3) 3.59 -0.05 0.04", "O 133 (In3) 3.60 0.01 0.06", "O 106 (In3) 3.79 -0.07 0.16", "O 74 (In4) 3.81 0.38 0.09", "In 19 (6 O) 3.85 -0.20 0.04", "In 67 (5 O) 3.86 0.18 0.07"]}, "initial-state_shifts_in_r²SCAN_of_the_cell's_107_O": {"mean_change_from_the_perfect_film_of_the_12_within_4_Å_eV": 0.19, "greatest_eV": {"here": 0.8, "at_the_same_sites_in_the_perfect_film": 0.82}, "number_over_+0.8_eV": {"here": 0, "at_the_same_sites_in_the_perfect_film": 1}}, "rough_addition_to_the_shifts_beside_the_defect_if_it_were_alone,_with_no_background_or_free_carriers,_as_a_point_charge_in_the_film's_calculated_static_permittivity_eV": 0.15, "mean_seconds_for_one_hole_on_16_vCPUs,_with_the_last_two_starting_from_r²SCAN's_orbitals": {"the start in PBEsol": 248, "r²SCAN": 392, "LAK": 639, "HSE06": 2666}, "run_times": ["r²SCAN ground state, with core levels and field gradients, in VASP, 2 runs (180 atoms): 506 to 547 s each on 16 vCPUs (Intel Xeon).", "single points with a core hole in r²SCAN, then LAK, then HSE06, in VASP, 2 runs (180 atoms): 3,367 to 4,527 s each on 16 vCPUs (AMD EPYC).", "LAK ground state, with core levels and field gradients, in VASP (180 atoms): 822 s on 16 vCPUs (AMD EPYC).", "HSE06 ground state, with core levels and field gradients, in VASP (180 atoms): 3,210 s on 16 vCPUs (AMD EPYC)."]}